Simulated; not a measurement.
{"formula": "Sr2SmCu2TaO8", "space_group": "P4/mmm", "property": "phonon spectrum", "method": {"name": "harmonic phonons by finite displacements in r²SCAN", "program": "Our DFT code for the forces and phonopy 4.13 for the interpolation, with our own scripts for the force constants and sums", "known_error": "In our tests of r²SCAN, 11 of 136 crystals with a measured structure had an imaginary mode, and in 7 crystals whose lowest mode was at 20i to 73i cm⁻¹, VASP's lay within 9 cm⁻¹ of it."}, "notes": ["The force constants are from frozen waves at 6 distinct wavevectors, on a superlattice that is at least 7 Å across.", "The LO–TO splitting is from Born charges and ε∞ found by perturbation theory in our DFT code with PBEsol+U, on the crystal as relaxed in PBEsol+U, with a U of 7 eV on Cu, so the longitudinal modes and the highest frequency are less sure than the rest.", "The optical frequencies at Γ are without the shift of the longitudinal modes.", "The zone's boundary is listed only where a wave doubles the cell.", "The dispersion's lines are in the reciprocal axes of the conventional cell, and run from Γ up to the wave that doubles the primitive cell. A point with * is interpolated, which is least sure for the lowest branches, and can make a real mode imaginary. At ζ = 0 the longitudinal modes have their shift for that direction. On a superlattice under 10 Å across, a low mode with * can be off by half or more, as one was in our test of HfVGe.", "A negative frequency is an imaginary one.", "Our tests of these vibrations against measurement had no crystal with a partly filled 4f shell in the core.", "The values leave out spin–orbit coupling.", "The remaining notes are on the crystal's structure and ground state.", "A real form can lie above another if it is made at high pressure or temperature. DFT can also misrank two forms, as r²SCAN puts rutile above anatase, and hcp Co above bcc.", "Sm is calculated as trivalent, with its 4f electrons held in the core, so their moment and levels are left out. Its PAW file is pslibrary's, regenerated with an added f projector that was set by agreement with VASP.", "Sm's empty 4f level may really lie below the conduction band, and narrow the gap.", "The ground state's values with spin–orbit coupling are our DFT code's without it, plus the changes that VASP finds in r²SCAN, since our DFT code can't add it with our PAW files that hold 4f electrons in the core.", "r²SCAN can choose the wrong magnetic order, or give one to a crystal that really has none."], "caution": "Some of these results are doubtful; see the notes after them.", "structure": {"cell": {"a": 3.905, "c": 11.61}, "sites": [["Sr", "2g", 0, 0, 0.2998], ["Sm", "1a", 0, 0, 0], ["Cu", "2h", 0.5, 0.5, 0.141], ["Ta", "1d", 0.5, 0.5, 0.5], ["O", "2e", 0, 0.5, 0.5], ["O", "2h", 0.5, 0.5, 0.331], ["O", "4i", 0, 0.5, 0.1291]], "relaxed_in": "r²SCAN", "starting_structure": "a calculated one from the Materials Project"}, "values": {"has_imaginary_modes": true, "most_imaginary_frequency_cm-1": -197, "most_imaginary_at": "A", "highest_frequency_cm-1": 1002, "optical_frequencies_at_gamma_cm-1": [41, 41, 60, 60, 67, 67, 94, 126, 126, 131, 141, 141, 145, 145, 151, 156, 171, 171, 190, 192, 218, 270, 271, 271, 322, 324, 324, 363, 363, 402, 423, 553, 553, 556, 556, 604, 672, 672, 727], "highest_longitudinal_frequency_at_gamma_cm-1": 747, "frequencies_at_zone_boundary_cm-1": {"A": [-197, -113, -113, 80, 87, 101, 101, 106, 110, 110, 132, 132, 145, 148, 173, 180, 180, 189, 210, 259, 259, 284, 284, 294, 294, 295, 295, 335, 335, 396, 397, 404, 404, 409, 423, 498, 507, 547, 599, 628, 736, 1002], "M": [-197, -119, -119, 83, 87, 101, 101, 104, 109, 109, 132, 132, 145, 151, 168, 190, 197, 197, 210, 249, 249, 286, 286, 288, 288, 295, 295, 340, 340, 396, 397, 403, 403, 413, 419, 498, 506, 553, 593, 630, 736, 1002], "X": [-107, 67, 72, 77, 87, 89, 95, 97, 105, 108, 131, 158, 165, 165, 179, 186, 190, 201, 220, 228, 253, 256, 265, 275, 279, 301, 313, 319, 339, 351, 354, 404, 429, 443, 484, 504, 535, 543, 570, 638, 662, 949], "R": [-77, 66, 68, 71, 77, 83, 97, 105, 110, 118, 127, 140, 163, 166, 166, 178, 189, 199, 200, 251, 263, 266, 275, 278, 279, 291, 301, 326, 339, 351, 352, 408, 423, 446, 485, 498, 535, 543, 576, 636, 662, 949], "Z": [35, 35, 39, 39, 42, 42, 71, 73, 77, 77, 119, 119, 136, 136, 148, 151, 151, 154, 163, 172, 172, 196, 199, 214, 271, 271, 323, 324, 324, 363, 363, 396, 401, 423, 553, 553, 556, 556, 672, 672, 703, 727]}, "dispersion_cm-1": {"(ζ, 0, 0)": {"ζ = 0": [0, 0, 0, 41, 56, 60, 67, 67, 86, 94, 126, 131, 138, 141, 141, 145, 151, 156, 166, 171, 190, 192, 218, 240, 270, 271, 271, 322, 324, 363, 363, 386, 402, 423, 553, 553, 555, 582, 604, 672, 727, 747], "ζ = 1/4*": [48, 51, 63, 71, 81, 83, 85, 95, 110, 121, 126, 138, 150, 158, 164, 166, 175, 182, 192, 198, 209, 209, 214, 260, 275, 301, 303, 314, 322, 357, 357, 396, 415, 421, 515, 544, 549, 551, 591, 657, 668, 878], "ζ = 1/2": [-107, 67, 72, 77, 87, 89, 95, 97, 105, 108, 131, 158, 165, 165, 179, 186, 190, 201, 220, 228, 253, 256, 265, 275, 279, 301, 313, 319, 339, 351, 354, 404, 429, 443, 484, 504, 535, 543, 570, 638, 662, 949]}, "(ζ, ζ, 0)": {"ζ = 0": [0, 0, 0, 41, 56, 60, 67, 67, 86, 94, 126, 131, 138, 141, 141, 145, 151, 156, 166, 171, 190, 192, 218, 240, 270, 271, 271, 322, 324, 363, 363, 386, 402, 423, 553, 553, 555, 582, 604, 672, 727, 747], "ζ = 1/4*": [-36, 54, 69, 69, 87, 89, 91, 101, 104, 106, 128, 131, 162, 168, 173, 182, 193, 204, 206, 224, 225, 225, 242, 254, 260, 285, 293, 322, 335, 363, 387, 389, 422, 446, 483, 483, 522, 567, 597, 646, 704, 915], "ζ = 1/2": [-197, -119, -119, 83, 87, 101, 101, 104, 109, 109, 132, 132, 145, 151, 168, 190, 197, 197, 210, 249, 249, 286, 286, 288, 288, 295, 295, 340, 340, 396, 397, 403, 403, 413, 419, 498, 506, 553, 593, 630, 736, 1002]}, "(0, 0, ζ)": {"ζ = 0": [0, 0, 0, 41, 41, 60, 60, 67, 67, 116, 126, 126, 141, 141, 145, 145, 147, 151, 156, 171, 171, 192, 199, 218, 271, 271, 322, 324, 324, 363, 363, 395, 415, 423, 553, 553, 555, 555, 672, 672, 692, 727], "ζ = 1/4*": [19, 19, 37, 41, 41, 51, 51, 73, 73, 102, 123, 123, 138, 138, 147, 149, 149, 154, 159, 172, 172, 194, 199, 216, 271, 271, 323, 324, 324, 363, 363, 395, 408, 424, 553, 553, 556, 556, 672, 672, 697, 727], "ζ = 1/2": [35, 35, 39, 39, 42, 42, 71, 73, 77, 77, 119, 119, 136, 136, 148, 151, 151, 154, 163, 172, 172, 196, 199, 214, 271, 271, 323, 324, 324, 363, 363, 396, 401, 423, 553, 553, 556, 556, 672, 672, 703, 727]}}, "density_of_states": {"bin_width_cm-1": 100, "percent_of_modes": [15, 26, 18, 12, 10, 8, 5, 1, 1, 2, 0], "percent_imaginary": 2.7}, "mean_frequency_cm-1": null, "zero_point_energy_meV_per_atom": null, "vibrational_entropy_J_per_K_mol_atoms": null, "isochoric_heat_capacity_J_per_K_mol_atoms": null}, "ground_state": {"method": "r²SCAN", "program": "our DFT code", "energy_above_hull_meV_per_atom": 20, "magnetic_order_without_4f_moments": "antiferromagnetic"}, "notes_on_the_results": {"notes": ["There are imaginary modes at 4 of the 6 wavevectors that were calculated. The lowest calculated mode is 197i cm⁻¹ at A. It has 100% of its kinetic energy on O, and moves the atoms mostly perpendicular to c. O moves furthest. So the crystal would distort at 0 K, unless zero-point motion prevents it. Heat can make such a structure stable, which harmonic phonons can't show.", "The sums over the modes don't count as values, since they need every mode to be real. With every imaginary mode, which is 2.7% of all, taken as a real one of the same size, the sums over the zone give a mean frequency of 286 cm⁻¹, a zero-point energy of 53.2 meV per atom, and at 298 K an entropy of 25.4 and a heat capacity of 20.7 J/(K·mol of atoms).", "The forces are those of its calculated antiferromagnetic order at 0 K.", "The remaining notes are on the crystal's structure and ground state.", "The crystal lies 20 meV per atom above another structure of this formula, one from the Materials Project in space group I4/mcm.", "Without a U, the gap in r²SCAN of a compound with moments on an open d shell can be several times too narrow."]}, "run_times": {"this_property": ["Our DFT code, r²SCAN single point, 44 runs (spin-polarised): from 30 s (28 atoms, 144 k-points) to 3.9 min (56 atoms, 72 k-points) on 16 vCPUs (AMD EPYC), summing to 99 min.", "Our DFT code, PBEsol+U single point, 3 runs (28 atoms, spin-polarised): from 40 s (32 k-points) to 81 s (100 k-points) on 4 vCPUs (AMD EPYC), summing to 2.8 min.", "Our DFT code, PBEsol+U single point (28 atoms, 128 k-points, spin-polarised): 39 s on 16 vCPUs (AMD EPYC).", "Our DFT code, PBEsol+U search for the lowest filling of the orbitals (28 atoms, 8 k-points, spin-polarised, light settings): 29 s on 4 vCPUs (AMD EPYC).", "Our DFT code, PBEsol+U relaxation, 2 runs (28 atoms, spin-polarised): 36 s (64 k-points, 2 steps) and 53 s (32 k-points, 7 steps) on 16 vCPUs (AMD EPYC).", "Our DFT code, PBEsol+U single point with band energies, 5 runs (28 atoms, 100 k-points, spin-polarised): from 29 s (bands at 12 k-points) to 32 s (bands at 15 k-points) on 16 vCPUs (AMD EPYC), summing to 2.5 min.", "Our DFT code, PBEsol+U single point with band energies (28 atoms, 100 k-points, bands at 3 k-points, spin-polarised): 2.3 min on 4 vCPUs (AMD EPYC).", "Our DFT code, PBEsol+U DFPT permittivity and Born charges with their ground state (28 atoms, 64 k-points, 240-point k-mesh for the field's response in a reduced basis, spin-polarised): 9.7 min on 32 vCPUs (AMD EPYC).", "phonopy, phonon spectrum and thermal properties from given force constants (14 atoms): 2 s on 4 vCPUs (AMD EPYC).", "phonopy, phonon density of states from given force constants (14 atoms): 2 s on 4 vCPUs (AMD EPYC).", "phonopy, phonon dispersion from given force constants (14 atoms): 1 s on 4 vCPUs (AMD EPYC).", "Together these used 33 vCPU-hours."]}}